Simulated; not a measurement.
{"formula": "NaInSe2", "space_group": "R-3m", "property": "electronic permittivity and Born charges", "method": {"name": "HSE06 perturbation theory, with the ions held, on the structure from r²SCAN", "program": "dft", "known_error": "In our tests of HSE06 on 19 crystals without moments, the electronic permittivity was typically 2% from the measured one, and at worst 35% too low."}, "notes": ["The indices and the reflectance, at normal incidence, hold well below the gap and above the vibrations, and the polarisability is by Clausius and Mossotti's relation. A single permittivity is a mean over directions, and the single index and the reflectance follow from the mean electronic permittivity. The principal indices are listed lowest first, and the birefringence is their spread.", "Tensors have x along a and y in the plane of a and b, and a Born tensor is that of the atom at its site's listed position, with a row for each direction of the field.", "The structure's stability wasn't tested in HSE06.", "The remaining notes are on the crystal's structure and ground state.", "The gap in r²SCAN is typically 20 to 30% too narrow, by our tests."], "caution": "Some of these results are doubtful; see the notes after them.", "structure": {"cell": {"a": 3.997, "c": 20.886}, "sites": [["Na", "3a", 0, 0, 0], ["In", "3b", 0, 0, 0.5], ["Se", "6c", 0, 0, 0.2405]], "relaxed_in": "r²SCAN", "starting_structure": "a measured one from the Crystallography Open Database"}, "values": {"electronic_permittivity": 6.39, "refractive_index": 2.53, "principal_refractive_indices": [2.26, 2.65, 2.65], "birefringence": 0.39, "reflectance_below_the_gap": 0.187, "electronic_polarisability_Å3_per_formula_unit": 14.8, "electronic_permittivity_tensor": [[7.02, 0, 0], [0, 7.02, 0], [0, 0, 5.11]], "born_charges_e": [{"site": "Na", "mean": 1.39, "tensor": [[1.16, 0, 0], [0, 1.16, 0], [0, 0, 1.85]]}, {"site": "In", "mean": 3.44, "tensor": [[4.24, 0, 0], [0, 4.24, 0], [0, 0, 1.85]]}, {"site": "Se", "mean": -2.42, "tensor": [[-2.7, 0, 0], [0, -2.7, 0], [0, 0, -1.85]]}]}, "ground_state": {"method": "r²SCAN", "program": "dft", "energy_above_hull_meV_per_atom": 0, "magnetic_order": "none"}, "notes_on_the_results": {"notes": ["Those differ slightly, which adds to the error of any difference between the runs, and can by itself fail a check.", "The field's first k-mesh was too coarse, so HSE06's response is from a finer one.", "Where the gap without exact exchange is narrow or closed, as it is here, HSE06's electronic permittivity can be far off."]}, "run_times": {"this_property": ["HSE06 single point (4 atoms, 49 k-points): 7 s on 16 vCPUs (AMD EPYC).", "HSE06 DFPT permittivity and Born charges with their ground state (4 atoms, 49 k-points): 1.7 min on 16 vCPUs (AMD EPYC).", "HSE06 DFPT permittivity and Born charges with their ground state (4 atoms, 196 k-points, further k-points of its own for the field's response): 88 s on 16 vCPUs (AMD EPYC).", "Together these used 53 vCPU-minutes."]}}